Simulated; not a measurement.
{"formula": "ZrVCo2", "space_group": "Pnma", "property": "relaxed structure and formation energy", "method": {"name": "r²SCAN", "program": "dft", "known_error": "On magnetic metals in our tests, it missed measured formation enthalpies by 0.08 eV per atom and volumes by 2% on average. Its competing phases and elements may have used any of our builds. Put on one zero, their energies agreed within 0.13 meV per atom in nine of ten, but about one magnetic run in fifty ended in another state."}, "notes": ["A learned potential took the relaxation's first steps, and DFT finished it. No distortion of lower symmetry was looked for, except any that an order of spins or orbitals brings, so the crystal may be unstable against one.", "The hull is built from a list of measured and predicted phases of these elements, in the same method. Most of those were relaxed by a learned potential and then loosely by DFT, which in a few left the potential's cell as it was.", "In our tests the cohesive energies of 22 transition metals missed by 0.4 eV per atom on average, and a compound carries its elements' errors in proportion.", "The states at the Fermi level are averaged over about 0.1 eV.", "A label such as Co1 counts that element's sites, in the structure's order.", "The formation energy is relative to ω-Zr (lower in r²SCAN than its usual form), bcc V and ferromagnetic fcc Co (lower in r²SCAN than its usual form).", "Our list of phases has no other structure of this formula, so none was compared.", "r²SCAN puts the magnetic metals Cr, Fe and Co too low in energy beside many of their compounds, so one that has been made can seem unstable, most of all where that element is among its competing phases. In our tests, the formation energies of CoSb, Co₂P, Zr₂Co, HfCo₂, FeGe, FeSi and Cr₃Si lay about 0.1 to 0.2 eV per atom above measured ones, but those of Pt's alloys with Cr or Fe (CrPt₃, FePt, FePt₃ and Fe₃Pt) lay about as far below."], "caution": "Some of these results are doubtful; see the notes after them.", "values": {"formation_energy_eV_per_atom": -0.07, "energy_above_hull_meV_per_atom": 166, "cohesive_energy_eV_per_atom": 5.02, "band_gap_eV": 0.0, "states_at_fermi_level_per_eV_per_atom": 0.7, "unenhanced_sommerfeld_coefficient_mJ_per_K2_per_mol_of_atoms": 1.65, "density_g_per_cm3": 7.76, "volume_Å3_per_atom": 13.92, "magnetic_order": "antiferromagnetic", "kind_of_order_is_decided_in_this_method": false, "net_moment_μB_per_formula_unit": 0.0, "dimensions_of_bonding": 3, "is_polar": false, "nearest_neighbours_Å": {"V–Co": 2.25, "Zr–Co": 2.57}, "neighbours": {"Zr": "10 Co at 2.57 to 3.20 Å, 5 V (1 at 2.88, 2 at 2.90 and 2 at 3.01 Å) and 2 Zr at 3.33 Å", "V": "5 Co at 2.25 to 2.41 Å, 5 Zr (1 at 2.88, 2 at 2.90 and 2 at 3.01 Å) and 2 V at 3.03 Å", "Co1": "2 V at 2.38 and 2.39 Å, 3 Co (1 at 2.44 and 2 at 2.57 Å) and 5 Zr (2 at 2.66, 1 at 2.85 and 2 at 3.10 Å)", "Co2": "3 V (1 at 2.25 and 2 at 2.41 Å), 3 Co (1 at 2.44 and 2 at 2.57 Å) and 5 Zr at 2.57 to 3.20 Å"}, "lowest_mixture_of_other_formulas": [{"formula": "VCo", "space_group": "Pm-3m", "share_of_atoms": 0.5, "formation_energy_eV_per_atom": -0.155, "structure_is_from": "the Materials Project"}, {"formula": "ZrCo", "space_group": "Pm-3m", "share_of_atoms": 0.5, "formation_energy_eV_per_atom": -0.318, "structure_is_from": "the Materials Project"}], "energy_above_that_mixture_meV_per_atom": 166}, "structure": {"cell": {"a": 5.96, "b": 4.154, "c": 8.993}, "sites": [["Zr", "4c", 0.2243, 0.25, 0.1679], ["V", "4c", 0.4449, 0.25, 0.8831], ["Co", "4c", 0.0466, 0.25, 0.8742], ["Co", "4c", 0.2295, 0.25, 0.4534]], "relaxed_in": "r²SCAN", "before_relaxation": {"source": "a calculated one from the Alexandria database", "space_group": "Pnma", "cell": {"a": 5.976, "b": 4.18, "c": 9.082}, "sites": [["Zr", "4c", 0.2254, 0.25, 0.1667], ["V", "4c", 0.4436, 0.25, 0.8821], ["Co", "4c", 0.047, 0.25, 0.8686], ["Co", "4c", 0.2327, 0.25, 0.4531]]}}, "notes_on_the_results": {"notes": ["The magnetic order is undecided, since the lowest states are too close to rank with confidence. Only some starts reach its moments, and DFT often gives such a metal moments that the real one lacks, so this one's may not be real."]}, "run_times": {"relaxation_and_ground_state": ["The learned potential PET-OMat, first guess at the structure, which DFT may not use (16 atoms): 8 s on 4 vCPUs (Intel Xeon).", "r²SCAN single point, 6 runs (16 atoms): from 24 s (144 k-points, light settings) to 67 s (48 k-points, spin-polarised) on 4 vCPUs (Intel Xeon), summing to 3.6 min.", "r²SCAN single point, 23 runs: from 13 s (16 atoms, 140 k-points, spin-polarised, light settings) to 5.3 min (32 atoms, 192 k-points, spin-polarised) on 16 vCPUs, summing to 23 min.", "r²SCAN relaxation, 6 runs (spin-polarised): from 64 s (16 atoms, 168 k-points, 7 steps) to 5.9 min (32 atoms, 192 k-points, 8 steps) on 16 vCPUs (Intel Xeon), summing to 20 min.", "r²SCAN single point with band energies (32 atoms, 192 k-points, bands at 180 k-points, spin-polarised): 5.0 min on 16 vCPUs (Intel Xeon).", "Together these used 13 vCPU-hours."]}}